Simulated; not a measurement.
{"formula": "Ca2ScAlS5", "space_group": "Cmc2_1", "property": "band gap", "method": {"name": "HSE06, without phonons or spin–orbit coupling, but for the values that name the coupling", "program": "dft", "known_error": "In our tests on 150 semiconductors to which it gave 1 to 4 eV, HSE06 missed the measured gap by 0.3 eV on average, and was up to about 1 eV too narrow in ionic ones."}, "notes": ["HSE06's band edges were sought on its k-mesh, at points where the ground state's bands lie at or near their edges, and where its own levels pointed to a narrower gap. So a place that symmetry doesn't fix is usually taken from those bands, and is only rough.", "Coordinates of k are in the reciprocal axes of the conventional cell."], "structure": {"cell": {"a": 3.767, "b": 16.714, "c": 12.063}, "sites": [["Ca", "4a", 0, 0.1108, 0], ["Ca", "4a", 0, 0.131, 0.3512], ["Sc", "4a", 0, 0.2111, 0.6424], ["Al", "4a", 0, 0.4412, 0.2402], ["S", "4a", 0, 0.0476, 0.6347], ["S", "4a", 0, 0.2879, 0.9995], ["S", "4a", 0, 0.311, 0.2926], ["S", "4a", 0, 0.3583, 0.6694], ["S", "4a", 0, 0.4973, 0.9006]], "relaxed_in": "r²SCAN", "starting_structure": "a calculated one from the Alexandria database"}, "values": {"band_gap_eV": 2.87, "gap_type": "indirect", "valence_top_at": "Γ", "conduction_bottom_at": "zone-boundary point k = (0, 1, 0)", "least_direct_gap_eV": 2.99, "least_direct_gap_at": "near k = (0, 0.67, 0)", "band_gap_with_spin_orbit_eV": 2.85}, "ground_state": {"method": "r²SCAN", "program": "dft", "energy_above_hull_meV_per_atom": 28, "band_gap_eV": 2.22, "magnetic_order": "none"}, "notes_on_the_results": {"notes": ["The gap with spin–orbit coupling is HSE06's, less the 0.02 eV that the coupling takes from the gap in r²SCAN on this structure."]}, "run_times": {"this_property": ["HSE06 single point with band energies (18 atoms, 24 k-points, bands at 3 k-points): 36 s on 16 vCPUs (AMD EPYC).", "r²SCAN+SOC single point with band energies (18 atoms, 24 k-points, with a search for the band edges over many further k-points): 97 s on 16 vCPUs (AMD EPYC).", "Together these used 35 vCPU-minutes.", "Of these, the runs added for a study of the band edges with spin–orbit coupling (methods run: r²SCAN+SOC) used 26 vCPU-minutes.", "A calculation may also rest on runs that weren't added for it."]}}